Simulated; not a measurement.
{"material": "amorphous HfAl₂O₅", "defect": "I in place of O", "method": "These results are calculated by density functional theory, in the hybrid HSE06 unless a key names another functional. The film is modelled by 6 periodic cells, with no surface, which were chosen from 8 for a low energy and a wide gap. First the learned potential PET-MAD-S 1.6 quenched them from the melt at about 70 K/ps, with springs to keep hot anions from pairing. r²SCAN then aged each by keeping whichever of over 100 local disturbances lowered it, and r²SCAN+rVV10 relaxed it to zero stress. Plain r²SCAN then relaxed its atoms once more. Each site is a random O atom of a cell. The film only relaxes about the defect, and isn't melted or annealed with it, so an impurity that was there during growth may be bonded otherwise. Our plane-wave PAW DFT code relaxed each charge at fixed volume and spin, first in r²SCAN (500 eV) from distorted starts and from the neighbouring charges' structures, and then in HSE06 (450 eV) from the best of those, at the k-point (¼, ¼, ¼), with Γ too for the band edges. Spin–orbit coupling and zero-point motion are left out. Charged cells have Kumagai and Oba's correction, and vertical levels that of Gake et al., both in our own code, with the film's dielectric constants from perturbation theory in r²SCAN, at Γ in one to three of its cells.", "known_error": "In our tests, mostly on vacancies, H and main-group guests in oxides and nitrides, a site's thermodynamic level in HSE06 moved by 0.05 eV in VASP at the same structures (root mean square), by 0.2 in a cell four times as large, and by 0.2 with 60% more starts, which moved a mean of six sites by 0.1. Most hardly moved, and a few by 1 eV or more. Those starts moved HSE06's vertical levels by 0.4 eV, and formation energies in both HSE06 and r²SCAN by 0.2, apart from two sites in Si₃N₄. Where we compared them, HSE06's gaps of such cells lay from about 1.5 eV under measured ones (SiO₂ and AlN) to about 1 over (Nb₂O₅), so whether a level near an edge is in a real film's gap isn't settled.", "check_against_measurements": "In HSE06, eleven vertical levels in amorphous oxides were 0.9 eV from measured absorption, photoemission and detrapping energies (root mean square), which misses our bar of 0.6, though an absorption also has the attraction that these leave out. The error in a change was 1.2 eV, against 2.1 for predicting none. HSE06's thermodynamic levels in two silicate glasses failed against redox potentials in melts: under 80% of pairs were in order, and changes were worse than predicting none. A melt compensates each charge and these cells don't, and the errors follow the defect's charge, by about 1 eV for each unit.", "definitions": "A level is the Fermi level at which two relaxed charges are equal in energy, whatever barrier lies between them. A vertical level keeps the atoms of its first charge, and has no attraction between electron and hole. Each method's edges are its own highest filled and lowest empty levels of the same cell with nothing added. They can be tail states, and they and the film's own traps can lie on the miscoordinated atoms that a fast quench leaves. U is the level at which a charge gains an electron less that at which it loses one. It is given only at sites where every carrier is on or beside the defect, so its mean needn't be the difference of the mean levels. A carrier counts as spread if under about half of it lies in a sphere of 15 atoms' volume. So small a cell can't hold a shallow, hydrogen-like state. A state with no unpaired electron is spin-restricted. Each method has its own state of each charge, which is the lowest that it found, except that one with a spread carrier has to be 0.7 eV lower to count, and one with a carrier trapped elsewhere 0.5 eV. Charges that weren't tried can be lower, as the film itself can trap further carriers. A bond is any contact within 0.45 Å of the covalent radii's sum that no third atom bridges at over 80°. Formation energies have the Fermi level at the method's own valence edge, and exchange atoms with solid I₂ and O₂ molecules. They leave out what the glass itself gained, where undoing the defect shows a gain. An atom's spin or share is that in its Voronoi cell.", "charges_tried": ["+1", "0", "−1"], "site": "3 of 6", "place_angstrom": [1.46, 7.47, 8.39], "bonds_of_the_O_that_was_there_in_r2scan": "Al at 1.79, Al at 1.96, Al at 2.05, Al at 2.08 Å", "the_host_cells_atoms_by_number_of_bonds_in_r2scan": {"Al": {"4": 9, "5": 15, "6": 4}, "Hf": {"6": 4, "7": 8, "8": 2}, "O": {"2": 1, "3": 47, "4": 22}}, "structure_before_relaxing_made_from_the_r2scan_host": {"lattice_angstrom": [[10.481, 0.263, -0.038], [0.264, 10.59, -0.136], [-0.039, -0.135, 10.837]], "positions_angstrom": {"Al1": [2.54, 3.18, 4.39], "Al2": [7.61, 3.88, 3.61], "Al3": [4.09, 4.8, 6.17], "Al4": [2.14, 8.14, 10.09], "Al5": [4.67, 5.15, 3.28], "Al6": [9.76, 1.92, 10.57], "Al7": [1.59, 0.49, 8.94], "Al8": [3.72, 10.26, 3.5], "Al9": [9.7, 6.68, 6.04], "Al10": [6.31, 9.16, 2.06], "Al11": [3.95, 3.42, 10.56], "Al12": [9.69, 4.06, 1.84], "Al13": [10.24, 7.91, 8.89], "Al14": [7.59, 6.3, 1.47], "Al15": [4.96, 1.39, 8.42], "Al16": [0.6, 8.87, 3.81], "Al17": [2.54, 2.82, 7.79], "Al18": [7.03, 5.8, 5.54], "Al19": [2.71, 5.88, 8.88], "Al20": [3.35, 7.82, 2.44], "Al21": [9.65, 8.5, 0.91], "Al22": [8.26, 8.24, 3.76], "Al23": [1.1, 8.61, 6.72], "Al24": [0.82, 0.79, 4.53], "Al25": [1.73, 5.48, 1.15], "Al26": [1.81, 6.0, 4.28], "Al27": [3.59, 10.35, 6.35], "Al28": [10.05, 3.88, 5.13], "Hf29": [7.59, 8.49, 7.12], "Hf30": [4.67, 6.72, 10.85], "Hf31": [1.92, 1.95, 1.38], "Hf32": [9.55, 1.03, 7.12], "Hf33": [7.17, 3.52, 10.49], "Hf34": [4.58, 7.74, 7.24], "Hf35": [7.5, 0.05, 9.79], "Hf36": [8.48, 0.85, 2.29], "Hf37": [7.74, 6.49, 9.3], "Hf38": [5.11, 1.92, 2.23], "Hf39": [4.42, 10.18, 0.06], "Hf40": [10.28, 4.29, 8.42], "Hf41": [7.05, 3.12, 7.06], "Hf42": [6.4, 0.3, 5.38], "O43": [5.92, 7.19, 5.9], "O44": [7.96, 4.56, 1.71], "O45": [9.86, 8.2, 7.03], "O46": [2.31, 8.97, 3.36], "O47": [3.54, 5.99, 7.27], "O48": [9.78, 6.16, 9.02], "O49": [5.51, 3.45, 0.78], "O50": [1.8, 4.37, 8.51], "O51": [10.19, 2.38, 1.48], "O52": [0.83, 7.2, 5.14], "O53": [5.82, 8.59, 0.39], "O54": [3.98, 3.45, 3.28], "O55": [5.61, 10.54, 9.31], "O56": [8.08, 6.46, 7.06], "O57": [5.83, 0.27, 1.38], "O58": [9.23, 0.88, 9.25], "O59": [10.29, 5.06, 6.48], "O60": [0.83, 10.07, 7.77], "O61": [8.57, 6.69, 4.64], "O62": [2.51, 3.87, 0.84], "O63": [0.13, 5.12, 1.5], "O64": [9.0, 2.91, 7.6], "O65": [8.76, 10.03, 0.68], "O66": [7.3, 4.57, 8.74], "O67": [1.02, 1.2, 10.51], "O68": [7.99, 1.82, 0.42], "O69": [9.35, 3.62, 10.21], "O70": [10.23, 0.31, 3.19], "O71": [5.78, 4.56, 6.37], "O72": [2.15, 6.3, 10.61], "O73": [7.14, 7.6, 2.54], "O74": [0.38, 8.28, 10.57], "O75": [5.58, 1.7, 6.75], "O76": [7.02, 2.29, 3.01], "O77": [7.91, 10.47, 7.52], "O78": [7.94, 1.5, 5.73], "O79": [4.77, 8.89, 3.0], "O80": [2.9, 8.75, 6.54], "O81": [3.98, 2.82, 8.86], "O82": [4.47, 6.33, 1.99], "O83": [0.94, 2.09, 8.15], "O84": [2.09, 6.49, 2.61], "O85": [7.81, 9.14, 5.25], "O86": [3.59, 5.64, 4.64], "O87": [0.47, 9.8, 5.34], "O88": [3.74, 1.65, 11.16], "O89": [6.23, 7.64, 8.49], "O90": [0.09, 1.95, 5.62], "O91": [8.02, 4.15, 5.43], "O92": [2.73, 9.84, 9.73], "O93": [4.16, 5.06, 9.86], "O94": [9.83, 8.37, 2.75], "O95": [8.5, 8.55, 9.11], "O96": [3.12, 0.86, 7.83], "O97": [5.28, 9.72, 6.41], "O98": [4.96, 0.77, 4.01], "O99": [6.61, 2.11, 9.07], "O100": [3.21, 0.46, 2.07], "O101": [6.57, 5.88, 0.04], "O102": [3.09, 3.32, 6.12], "O103": [1.64, 2.03, 3.42], "O104": [3.3, 8.44, 0.77], "O105": [1.22, 4.37, 4.44], "O106": [2.6, 0.41, 5.05], "O107": [7.59, 10.04, 3.11], "O108": [8.67, 7.14, 0.4], "O109": [3.78, 7.56, 9.22], "O110": [6.33, 5.11, 3.8], "O111": [9.38, 3.67, 3.52], "I112": [1.46, 7.47, 8.39]}}, "gap_in_hse06_ev": 5.73, "gap_in_r2scan_ev": 4.53, "levels": [{"charges": "+1/0", "above_valence_edge_in_hse06_ev": 5.09, "below_conduction_edge_in_hse06_ev": 0.64, "above_valence_edge_in_r2scan_ev": 4.19, "notes_on_hse06": ["Here a carrier lies mainly on the film's atoms beyond the defect's first neighbours at charge 0, in a trap that the film has anyway or that the defect made."]}, {"charges": "0/−1", "above_valence_edge_in_hse06_ev": 4.82, "below_conduction_edge_in_hse06_ev": 0.91, "above_valence_edge_in_r2scan_ev": 4.08, "notes_on_hse06": ["Here a carrier lies mainly on the film's atoms beyond the defect's first neighbours at charge 0, in a trap that the film has anyway or that the defect made."]}, {"charges": "+1/−1", "above_valence_edge_in_hse06_ev": 4.96, "below_conduction_edge_in_hse06_ev": 0.77, "above_valence_edge_in_r2scan_ev": 4.13}], "states_in_hse06": [{"charge": "+1", "unpaired_electrons": 0, "lowest_of_the_charges_tried_at_fermi_levels": "below 4.96 eV", "formation_energy_in_r2scan_ev": 4.86, "correction_included_in_hse06_ev": 0.48, "bonds_of_the_added_I": "Al at 2.44, Al at 2.72, Al at 2.72, Al at 2.77, Al at 2.94 Å", "unpaired_electrons_tried_in_either_method": [0], "starts": {"HSE06": 1, "r²SCAN": 8}, "largest_force_ev_per_angstrom": 0.028, "relaxed_positions_of_atoms_that_moved_over_0.15_angstrom": {"Al1": [2.69, 3.26, 4.3], "Al2": [7.67, 4.14, 3.83], "Al4": [2.08, 8.11, 10.31], "Al6": [9.55, 1.68, 10.75], "Al9": [9.35, 6.33, 6.13], "Al10": [6.43, 9.06, 2.24], "Al13": [9.93, 9.47, 9.13], "Al14": [7.8, 6.37, 1.44], "Al16": [0.74, 8.92, 3.68], "Al18": [6.74, 5.65, 5.67], "Al19": [2.75, 5.66, 9.07], "Al20": [3.51, 7.84, 2.37], "Al21": [9.64, 8.62, 1.07], "Al22": [8.5, 7.86, 4.04], "Al23": [1.26, 8.67, 6.29], "Al24": [1.02, 0.83, 4.42], "Al26": [1.94, 6.1, 4.18], "Al27": [3.79, 10.39, 6.32], "Al28": [10.41, 3.85, 5.05], "Hf29": [7.43, 8.51, 6.82], "Hf30": [4.94, 6.88, 10.68], "Hf32": [9.49, 0.9, 6.62], "Hf33": [7.12, 3.52, 10.67], "Hf34": [4.49, 7.71, 7.43], "Hf35": [7.02, 0.09, 10.46], "Hf36": [8.57, 1.02, 2.71], "Hf37": [7.92, 6.51, 9.3], "Hf38": [5.32, 2.01, 2.46], "Hf39": [4.28, 10.32, 0.02], "Hf40": [10.25, 3.89, 8.43], "Hf41": [6.9, 3.24, 7.34], "Hf42": [6.52, 0.3, 5.21], "O43": [5.82, 7.15, 6.06], "O45": [9.27, 8.09, 5.79], "O46": [2.41, 9.05, 3.11], "O47": [3.41, 5.98, 7.35], "O48": [9.61, 5.57, 9.16], "O49": [5.36, 3.38, 0.79], "O50": [1.83, 4.18, 8.62], "O52": [1.23, 7.51, 4.87], "O53": [6.0, 8.88, 0.48], "O54": [4.07, 3.57, 3.22], "O55": [5.5, 10.39, 9.22], "O56": [7.9, 6.41, 7.14], "O57": [5.63, 0.75, 0.96], "O58": [8.89, 0.41, 9.67], "O59": [10.18, 4.81, 6.48], "O60": [0.51, 10.0, 7.87], "O61": [8.48, 6.12, 4.56], "O63": [0.12, 5.15, 1.69], "O64": [8.87, 2.57, 7.52], "O65": [8.64, 10.06, 1.05], "O66": [7.14, 4.5, 8.9], "O67": [0.77, 0.99, 10.53], "O68": [7.92, 1.86, 0.78], "O69": [9.23, 3.27, 10.12], "O70": [10.48, 0.3, 3.09], "O71": [5.58, 4.6, 6.59], "O72": [1.81, 6.31, 10.57], "O73": [7.41, 7.62, 2.59], "O74": [0.35, 8.64, 10.68], "O75": [5.8, 1.64, 6.8], "O76": [7.03, 2.58, 3.21], "O77": [8.07, 10.44, 6.84], "O78": [8.4, 1.04, 4.84], "O80": [2.95, 8.89, 6.7], "O81": [4.2, 2.95, 8.71], "O82": [4.71, 6.48, 1.91], "O83": [1.04, 1.94, 8.1], "O84": [2.29, 6.45, 2.5], "O85": [7.27, 8.96, 4.79], "O87": [0.57, 9.92, 5.27], "O88": [3.28, 1.57, 10.62], "O89": [5.99, 7.4, 8.81], "O90": [0.28, 1.94, 5.55], "O91": [7.7, 4.0, 5.64], "O92": [2.63, 9.73, 9.64], "O93": [4.1, 5.1, 10.11], "O95": [8.4, 8.58, 8.8], "O97": [5.41, 9.66, 6.49], "O98": [4.82, 0.92, 4.13], "O99": [6.56, 1.96, 9.36], "O100": [3.27, 0.58, 1.97], "O101": [6.73, 5.93, 0.09], "O103": [1.78, 2.1, 3.38], "O104": [3.45, 8.43, 0.7], "O105": [1.34, 4.47, 4.4], "O107": [7.13, 10.57, 2.94], "O108": [8.79, 7.29, 0.34], "O109": [3.5, 7.43, 9.25], "O110": [6.23, 5.19, 3.94], "I112": [0.66, 7.02, 7.98]}}, {"charge": "0", "unpaired_electrons": 1, "carriers": "some trapped elsewhere in the film", "formation_energy_in_r2scan_ev": 9.05, "bonds_of_the_added_I": "Al at 2.46, Al at 2.70, Al at 2.71, Al at 2.74, Al at 2.86 Å", "atoms_with_most_spin": [{"atom": "Hf29", "spin": 0.41, "from_the_added_atom_angstrom": 4.3, "bonds": "O at 2.11, O at 2.11, O at 2.13, O at 2.25, O at 2.25, O at 2.31, O at 2.40 Å"}, {"atom": "Hf34", "spin": 0.25, "from_the_added_atom_angstrom": 3.9, "bonds": "O at 1.99, O at 2.09, O at 2.09, O at 2.10, O at 2.20, O at 2.34 Å"}], "other_minima": [{"uncorrected_energy_over_this_in_hse06_ev": 0.12, "unpaired_electrons": 1}, {"uncorrected_energy_over_this_in_hse06_ev": 0.32, "unpaired_electrons": 1}, {"uncorrected_energy_over_this_in_hse06_ev": 0.52, "unpaired_electrons": 1, "carriers": "on or beside the defect"}], "unpaired_electrons_tried_in_either_method": [1], "starts": {"HSE06": 4, "r²SCAN": 14}, "largest_force_ev_per_angstrom": 0.015, "relaxed_positions_of_atoms_that_moved_over_0.15_angstrom": {"Al1": [2.68, 3.3, 4.31], "Al2": [7.64, 4.0, 3.83], "Al4": [2.11, 8.12, 10.3], "Al5": [4.71, 5.25, 3.17], "Al6": [9.61, 1.7, 10.78], "Al8": [3.81, 10.32, 3.38], "Al9": [9.39, 6.44, 6.18], "Al10": [6.46, 8.98, 2.23], "Al12": [9.74, 4.08, 2.01], "Al13": [9.93, 9.5, 9.16], "Al14": [7.8, 6.33, 1.49], "Al16": [0.82, 8.97, 3.61], "Al18": [6.78, 5.7, 5.61], "Al19": [2.77, 5.66, 9.05], "Al20": [3.55, 7.84, 2.34], "Al21": [9.67, 8.59, 1.07], "Al22": [8.6, 7.91, 4.12], "Al23": [1.08, 8.54, 6.15], "Al24": [1.0, 0.88, 4.4], "Al26": [2.0, 6.07, 4.13], "Al28": [10.37, 3.88, 5.09], "Hf29": [7.12, 8.54, 7.12], "Hf30": [4.98, 6.86, 10.64], "Hf32": [9.47, 0.87, 6.62], "Hf33": [7.17, 3.5, 10.65], "Hf34": [4.42, 7.79, 7.4], "Hf35": [7.09, 0.04, 10.43], "Hf36": [8.53, 0.93, 2.71], "Hf37": [7.94, 6.51, 9.35], "Hf38": [5.26, 2.02, 2.41], "Hf39": [4.34, 10.31, 0.01], "Hf40": [10.26, 3.89, 8.42], "Hf41": [6.93, 3.23, 7.32], "Hf42": [6.53, 0.18, 5.25], "O43": [5.74, 7.09, 6.07], "O45": [9.78, 8.07, 5.62], "O46": [2.44, 9.13, 2.95], "O47": [3.41, 5.95, 7.35], "O48": [9.61, 5.55, 9.2], "O50": [1.84, 4.17, 8.63], "O51": [10.28, 2.49, 1.53], "O52": [1.53, 7.59, 4.71], "O53": [6.04, 8.83, 0.48], "O54": [4.05, 3.56, 3.17], "O55": [5.53, 10.36, 9.18], "O56": [7.97, 6.59, 7.2], "O57": [5.72, 0.68, 1.0], "O58": [8.94, 0.46, 9.7], "O59": [10.17, 4.87, 6.52], "O60": [0.47, 10.02, 7.9], "O61": [8.41, 6.21, 4.7], "O63": [0.17, 5.17, 1.74], "O64": [8.89, 2.56, 7.51], "O65": [8.65, 10.01, 1.04], "O66": [7.17, 4.49, 8.89], "O67": [0.82, 0.99, 10.53], "O68": [7.98, 1.84, 0.8], "O69": [9.25, 3.26, 10.11], "O70": [10.48, 0.34, 3.05], "O71": [5.64, 4.59, 6.54], "O72": [1.84, 6.31, 10.58], "O73": [7.47, 7.59, 2.65], "O74": [0.37, 8.64, 10.7], "O75": [5.82, 1.63, 6.8], "O76": [7.02, 2.47, 3.17], "O77": [8.05, 10.43, 6.94], "O78": [8.39, 1.02, 4.86], "O80": [2.8, 8.9, 6.68], "O81": [4.22, 2.94, 8.68], "O82": [4.78, 6.48, 1.91], "O83": [1.06, 1.95, 8.1], "O84": [2.38, 6.42, 2.46], "O85": [7.4, 8.84, 5.05], "O87": [0.61, 9.97, 5.22], "O88": [3.36, 1.57, 10.62], "O89": [6.0, 7.31, 8.85], "O90": [0.27, 1.98, 5.55], "O91": [7.74, 3.99, 5.63], "O92": [2.66, 9.74, 9.65], "O93": [4.12, 5.09, 10.09], "O94": [9.95, 8.36, 2.84], "O95": [8.3, 8.7, 9.03], "O99": [6.57, 1.94, 9.37], "O100": [3.36, 0.64, 1.97], "O101": [6.76, 5.89, 0.12], "O103": [1.78, 2.14, 3.36], "O104": [3.5, 8.43, 0.67], "O105": [1.32, 4.49, 4.43], "O107": [7.27, 10.33, 3.06], "O108": [8.82, 7.23, 0.4], "O109": [3.5, 7.43, 9.24], "O111": [9.38, 3.69, 3.68], "I112": [0.67, 7.06, 8.07]}}, {"charge": "−1", "unpaired_electrons": 0, "carriers": "on or beside the defect", "lowest_of_the_charges_tried_at_fermi_levels": "above 4.96 eV", "formation_energy_in_r2scan_ev": 13.13, "correction_included_in_hse06_ev": -0.23, "bonds_of_the_added_I": "Al at 2.46, Al at 2.66, Al at 2.75, Al at 2.85 Å", "shortest_new_or_shortened_unbridged_contacts_between_the_films_cations": ["Al4–Al13 at 2.83 Å"], "unpaired_electrons_tried_in_either_method": [0, 2], "starts": {"HSE06": 1, "r²SCAN": 24}, "largest_force_ev_per_angstrom": 0.019, "relaxed_positions_of_atoms_that_moved_over_0.15_angstrom": {"Al1": [2.77, 3.15, 4.33], "Al2": [7.73, 4.28, 3.87], "Al4": [1.73, 8.22, 10.64], "Al5": [4.68, 5.28, 3.19], "Al6": [9.48, 1.72, 10.8], "Al7": [1.45, 0.46, 9.07], "Al8": [3.85, 10.33, 3.41], "Al9": [9.34, 6.33, 6.1], "Al10": [6.62, 9.26, 2.04], "Al12": [9.71, 4.15, 2.04], "Al13": [9.92, 9.46, 9.25], "Al14": [7.66, 6.43, 1.46], "Al16": [0.85, 8.79, 3.13], "Al18": [6.71, 5.64, 5.72], "Al19": [2.69, 5.77, 9.05], "Al20": [3.72, 7.84, 2.37], "Al21": [9.65, 8.62, 1.07], "Al22": [8.39, 7.92, 4.06], "Al23": [1.38, 8.51, 5.87], "Al24": [1.05, 0.74, 4.48], "Al26": [1.98, 5.99, 4.05], "Al27": [3.76, 10.37, 6.35], "Al28": [10.5, 3.81, 5.07], "Hf29": [7.41, 8.51, 6.84], "Hf30": [4.94, 6.91, 10.6], "Hf32": [9.55, 0.85, 6.68], "Hf33": [7.12, 3.55, 10.66], "Hf34": [4.48, 7.7, 7.41], "Hf35": [6.96, 0.08, 10.45], "Hf36": [8.64, 1.08, 2.8], "Hf37": [7.96, 6.54, 9.3], "Hf38": [5.49, 2.05, 2.48], "Hf39": [4.23, 10.27, 0.07], "Hf40": [10.25, 3.93, 8.43], "Hf41": [6.94, 3.23, 7.35], "Hf42": [6.54, 0.35, 5.23], "O43": [5.83, 7.16, 6.04], "O44": [8.03, 4.73, 1.85], "O45": [9.15, 8.09, 5.77], "O46": [2.64, 8.92, 3.34], "O47": [3.4, 5.97, 7.33], "O48": [9.66, 5.64, 9.13], "O49": [5.36, 3.38, 0.79], "O51": [10.12, 2.48, 1.62], "O52": [1.11, 7.38, 4.56], "O53": [6.04, 8.88, 0.32], "O54": [4.11, 3.54, 3.21], "O55": [5.43, 10.44, 9.24], "O56": [7.9, 6.39, 7.14], "O57": [5.59, 0.67, 1.04], "O58": [8.81, 0.43, 9.76], "O59": [10.16, 4.79, 6.46], "O60": [0.41, 10.14, 8.02], "O61": [8.41, 6.12, 4.54], "O63": [0.23, 5.2, 1.83], "O64": [8.89, 2.56, 7.55], "O65": [8.43, 9.95, 1.1], "O66": [7.2, 4.5, 8.88], "O67": [0.68, 1.0, 10.62], "O68": [7.85, 1.87, 0.83], "O69": [9.21, 3.33, 10.17], "O70": [10.59, 0.3, 3.06], "O71": [5.57, 4.59, 6.65], "O72": [1.71, 6.37, 10.5], "O73": [7.31, 7.69, 2.59], "O74": [0.89, 8.3, 12.22], "O75": [5.77, 1.66, 6.82], "O76": [7.15, 2.68, 3.25], "O77": [8.06, 10.47, 6.84], "O78": [8.45, 1.06, 4.85], "O79": [4.99, 9.1, 2.8], "O81": [4.15, 2.95, 8.77], "O82": [4.91, 6.5, 1.91], "O83": [1.05, 1.99, 8.22], "O84": [2.57, 6.3, 2.43], "O85": [7.17, 9.03, 4.81], "O87": [0.6, 9.95, 5.35], "O88": [3.25, 1.56, 10.69], "O89": [6.02, 7.38, 8.75], "O90": [0.34, 1.91, 5.59], "O91": [7.68, 4.01, 5.67], "O92": [2.5, 9.72, 9.8], "O93": [4.01, 5.13, 10.15], "O94": [9.63, 8.53, 2.96], "O95": [8.35, 8.61, 8.78], "O97": [5.38, 9.67, 6.56], "O98": [4.83, 1.01, 4.11], "O99": [6.53, 2.0, 9.36], "O101": [6.73, 5.91, 0.04], "O104": [3.49, 8.35, 0.69], "O105": [1.44, 4.39, 4.43], "O107": [7.15, 10.74, 2.98], "O108": [8.77, 7.26, 0.38], "O109": [3.55, 7.46, 9.2], "O110": [6.19, 5.17, 3.99], "O111": [9.44, 3.74, 3.72], "I112": [0.67, 7.12, 7.77]}}]}